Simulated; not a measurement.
{"title": "Selective deposition: binding and first reactions of Mo(CO)₆ [hexacarbonylmolybdenum] on Si(110), with one H on each top Si atom", "notation": "A star marks what is bound to the surface. CO is carbonyl.", "series": [{"series": "Selective deposition: Mo(CO)₆ [hexacarbonylmolybdenum] on each surface", "what_changes": "the surface"}, {"series": "Selective deposition: each precursor on Si(110), with one H on each top Si atom", "what_changes": "the precursor"}], "method": {"slab": "The slab was cut from the bulk crystal, with 5 atomic layers and an H-capped back. The lowest layer and its H are held. For this record DFT relaxed all but the 24 held atoms of the slab's 84 (Si₆₀H₂₄), in a periodic cell of 11.53 by 10.87 Å at 90° (1.25 nm²) that is 30 Å high.", "dft": "Plane-wave PAW DFT, with a cutoff of 540 eV (around which the plane waves fade out), a 2×2 mesh of k-points shifted from Γ by 0.5 and 0.5 of a step, Gaussian smearing of 0.01 eV and a dipole correction. Each gas is one molecule in a box, at the same cutoff. Structures were converged on r²SCAN+rVV10's own forces, to 0.03 eV/Å unless a doubt says otherwise, by our optimiser, in which a learned potential only chooses the next point. Each energy is then a single point with a search for lower electronic states, magnetic ones included. The values in HSE06-D3(BJ), optB88-vdW, rev-vdW-DF2 and ωB97M-V are such single points on r²SCAN+rVV10's structures, and not those methods' own minima or saddles.", "search_for_poses": "Poses of the whole molecule were proposed by the learned potential PET-MAD-S 1.6.0 and another learned potential, from 240 starts and by brief heating. DFT relaxed 6 of the lowest. The bound state is the lowest that stayed whole, of those and of the reactions' own starts, and a lower one may exist.", "search_for_reactions": "The sorts of reaction were chosen by rule, from the molecule's groups and the face's sites. Each was searched with the potential PET-MAD (PET-MAD-S 1.6, learned from r²SCAN without spin), with D3(BJ) added, from many docked starts at a few sites of each kind and from the lowest poses, by climbing from half-made bonds and by driving them. A second search with a learned potential proposed further paths. DFT followed the likeliest paths of the likeliest sorts, going by their tops and by how firmly their products are held. A product is its own path's, and a lower one may lie at another site. A saddle has a negative curvature in DFT, and was followed down on both sides. No barrier was searched for between the gas, the bound state and a path's own start. A lower path, or another reaction altogether, may exist.", "warnings": "The optimiser's points go through the program's interface for dynamics, which can warn of a trajectory's energy whenever the search jumps to an unrelated structure. A real change of electronic state at a given structure shows against its single point, and is then listed as a doubt.", "states": "All of these are r²SCAN+rVV10's, unless a key names another method. An atom's number is its place in the cell, and a bonded neighbour is any atom within about 1.3 times the sum of the covalent radii, which at a saddle can be a mere contact. Energies count from the surface before the step, with any arriving gas far away. An imaginary wavenumber is from DFT's curvature along a direction that the optimiser's model gave, so its size is a lower limit. Bader's charges are left out where their basins were doubtful, and on a slab with covalent bonds between like atoms, where their signs can mislead. Löwdin's are on another scale, and are too positive by the electrons that their orbitals miss, as their mean shows. A slab's gap and edges are those of the whole thin slab at its k-points, surface states and underside included, so they aren't the material's own. Those points omit Γ, so they can overstate even the slab's gap, and serve only to compare states. Where a molecule has no bound empty level, its LUMO is a state of its box. The dipole is the whole cell's, and is positive where its positive end is on top. Lists of vibrations hold the other atoms still, and so can give a smaller imaginary one. Positions are those of the molecule and the atoms that hold it, with the vacuum along +z."}, "known_errors": ["This method's transition states missed our check against measurements: r²SCAN+rVV10 put 18 of 19, mostly of small molecules on silicon and metals, lower against the gas than experiments do, and was off by 0.38 eV on average (76% of their mean size, or 3.7 decades in a rate at 250 °C), and rev-vdW-DF2 by 0.30 eV (59%). A second check judged r²SCAN+rVV10's mean errors by pass marks that we fixed beforehand. Its measurements are mostly of small molecules, and its desorptions mostly of weakly bound ones, near 200 K. The 55 free-energy barriers to desorption from metals were 22% off, mostly too high, which passes, but is no better than guessing one value for all (rev-vdW-DF2 was 30% off, mostly too low, and misses). Without Au and Ag r²SCAN+rVV10's error is 32%, which would miss. The 31 on bare oxides and graphite were 18% off, which passes (rev-vdW-DF2 was 29% off, and misses). The 20 prefactors of desorption were 1.5 decades off, mostly too high, which only just passes, but is no better than guessing one value for all. The 16 free-energy barriers to a first reaction on metals were 26% off, mostly too low, which misses (rev-vdW-DF2 was 26% off, mostly too low, and misses). The 14 free-energy barriers to a layer's decomposition on metals were 51% off, mostly too high, which misses, and is no better than guessing one value for all (rev-vdW-DF2 was 50% off, and misses). The worst was four times too high, in a perfect layer that left its fragments no free site, and 3 more layers gave no value. The 10 chances that a precursor reacts at a collision were 4.2 decades off, too high in 8, which misses, and is no better than guessing one value for all (rev-vdW-DF2 was 4.0 decades off, too high in 8, and misses). About half of those references are our estimates from the dose that saturates a face, whereas the calculation is for its best site. The 12 chances that H₂ or CH₄ reacts at a collision with a metal were 1.6 decades off, too high in 12, which passes (rev-vdW-DF2 was 1.0 decades off, too high in 10, and passes). The 43 full layers' densities were 27% off, which misses. On metals the outcome was right for 42 of 43 molecules that react on heating, and 18 of 27 that leave whole, which misses. Another 5 of its slowest cases hadn't ended. No rate was checked for a precursor of Mo, Ru or Hf, on a native oxide, or for any precursor on a layer.", "In r²SCAN+rVV10, 39 bound states moved by 0.02 eV on average (1% of the binding), and by 0.2 eV at most. The tops of 34 fastest reactions moved by 0.11 eV (11% of the barrier): four were lower by 0.1 to 0.5 eV, and three were higher, the worst by 0.8 and 1.2 eV. Once a slower reaction's top fell by 0.5 eV, which made it the fastest. Both searches share their potentials and their rules for sites, so they can miss the same path.", "Outside the rates, energies are electronic ones, extrapolated to no smearing, with no zero-point, thermal or entropy terms and no spin–orbit coupling. They hold for this slab and coverage, and the slab's size wasn't varied for this case.", "The face is one ideal slab, without steps, defects or impurities other than any that its description names, and it carries one such molecule in each cell.", "These are calculated steps on ideal slabs, and no forecast of whether or where a film grows, even where the methods agree. A rule that we built on such steps called 22 of 50 published cases of selective deposition rightly (44%), where always saying “no selectivity” gets 25."], "doubts": ["Some of these results are doubtful; see the notes after them."], "binding": {"value": {"quantity": "adsorption energy, which is negative where it binds. With its sign turned it's the barrier to desorption, if none lies in the way of adsorption", "eV": {"r²SCAN+rVV10": -0.33, "HSE06-D3(BJ)": -0.42, "optB88-vdW": -0.45, "rev-vdW-DF2": -0.3, "ωB97M-V": -0.39}, "agreement": "The slab's 5 methods with dispersion agree on the sign, and span 0.15 eV, or 45% of r²SCAN+rVV10's value."}, "relaxed_poses_above_the_lowest_in_r²SCAN+rVV10_eV": "0.00, 0.00, 0.04, 0.04, 0.04, 0.05. These are the relaxations' own energies, before any search for a lower magnetic state.", "held_by": "no bond or hydrogen bond, going by distances", "shortest_distances_Å": {"its O to the face's Si": 3.54}, "states": {"the surface alone": {"bonded_neighbours_Å": {"Si49": "H73 1.50, Si56 2.34, Si58 2.34, Si46 2.35", "Si57": "H81 1.50, Si50 2.34, Si52 2.34, Si39 2.35"}, "loewdin_charges_e": {"Si49": 0.14, "Si57": 0.14, "mean of all atoms": 0.04}, "gap_eV": {"r²SCAN+rVV10": 2.07, "HSE06-D3(BJ)": 2.5}, "band_edges_from_the_vacuum_eV": {"r²SCAN+rVV10": {"highest_filled": -5.3, "lowest_empty": -3.23}, "HSE06-D3(BJ)": {"highest_filled": -5.52, "lowest_empty": -3.02}}, "dipole_e_Å": 0.0}, "the free molecule": {"bonded_neighbours_Å": {"Mo85": "C94 2.05, C86 2.05, C92 2.05, C90 2.05, C88 2.05, C96 2.05", "O91": "C90 1.14", "O95": "C94 1.14"}, "loewdin_charges_e": {"Mo85": 0.33, "O91": -0.14, "O95": -0.14, "mean of all atoms": 0.07}, "homo_lumo_gap_eV": {"r²SCAN+rVV10": 3.91, "HSE06-D3(BJ)": 4.64}}, "the bound molecule": {"bonded_neighbours_Å": {"Si49": "H73 1.49, Si58 2.35, Si56 2.35, Si46 2.35", "Si57": "H81 1.49, Si52 2.35, Si50 2.35, Si39 2.35", "Mo85": "C94 2.05, C90 2.05, C86 2.05, C96 2.05, C92 2.05, C88 2.06", "O91": "C90 1.14", "O95": "C94 1.14"}, "loewdin_charges_e": {"Si49": 0.14, "Si57": 0.14, "Mo85": 0.33, "O91": -0.14, "O95": -0.14, "mean of all atoms": 0.04}, "gap_eV": {"r²SCAN+rVV10": 2.07, "HSE06-D3(BJ)": 2.5}, "dipole_e_Å": 0.03}}, "vibrations": {"method": "r²SCAN+rVV10, harmonic, with imaginary wavenumbers written as negative", "moving_atoms": "C6MoO6", "zero_point_energy_less_the_reactants_eV": 0.01, "wavenumbers_per_cm": [2162, 2065, 2064, 2052, 2032, 2031, 620, 618, 617, 528, 526, 526, 485, 484, 484, 422, 407, 407, 390, 390, 389, 342, 340, 340, 87, 84, 83, 82, 81, 75, 60, 58, 58, 27, 27, 26, 22, 13, 12]}, "positions_Å": "Si39 7.69 12.23 12.98; Si46 5.77 2.72 12.97; Si49 5.76 4.09 14.89; Si50 5.76 9.52 14.88; Si52 9.61 9.52 14.88; Si56 3.84 5.43 14.87; Si57 7.69 10.86 14.89; Si58 7.69 5.43 14.88; H73 5.76 3.21 16.09; H81 7.69 11.74 16.09; Mo85 7.68 6.81 19.96; C86 6.21 7.68 21.11; O87 5.39 8.15 21.74; C88 9.13 7.69 21.12; O89 9.94 8.18 21.77; C90 7.68 8.48 18.76; O91 7.68 9.43 18.13; C92 7.68 5.18 21.21; O93 7.68 4.27 21.90; C94 6.24 5.91 18.82; O95 5.43 5.39 18.20; C96 9.13 5.91 18.82; O97 9.94 5.38 18.21"}, "reactions": [{"sort": "loss of its CO to the gas", "equation": "Mo(CO)₆ → Mo(CO)₅* + CO", "reacting_bonds": {"where_the_path's_search_began": "at a SiH bonded to three Si", "bonds_to_break": ["Mo85–C92"], "pairs_that_the_search_drew_together": ["Mo85–H78", "Mo85–Si54"], "bonds_free_to_break_or_stay": ["Si54–H78"]}, "outcome": "One saddle was found on the path.", "values": [{"quantity": "barrier, from the bound molecule to the highest saddle", "eV": {"r²SCAN+rVV10": 1.51, "HSE06-D3(BJ)": 1.43, "optB88-vdW": 1.44, "rev-vdW-DF2": 1.5, "ωB97M-V": 1.4}, "agreement": "The slab's 5 methods with dispersion span 0.11 eV, or 7% of r²SCAN+rVV10's value."}, {"quantity": "energy of the highest saddle, from the reactants apart", "eV": {"r²SCAN+rVV10": 1.18, "HSE06-D3(BJ)": 1.0, "optB88-vdW": 0.99, "rev-vdW-DF2": 1.2, "ωB97M-V": 1.01}, "agreement": "The slab's 5 methods with dispersion agree on the sign, and span 0.21 eV, or 18% of r²SCAN+rVV10's value."}, {"quantity": "reaction energy with all the products on the surface, from the reactants apart", "eV": {"r²SCAN+rVV10": 0.55, "HSE06-D3(BJ)": 0.25, "optB88-vdW": 0.37, "rev-vdW-DF2": 0.57, "ωB97M-V": 0.25}, "agreement": "The slab's 5 methods with dispersion agree on the sign, and span 0.32 eV, or 58% of r²SCAN+rVV10's value."}, {"quantity": "reaction energy with the by-product in the gas, from the reactants apart", "eV": {"r²SCAN+rVV10": 0.65, "HSE06-D3(BJ)": 0.38, "optB88-vdW": 0.53, "rev-vdW-DF2": 0.68, "ωB97M-V": 0.36}, "agreement": "The slab's 5 methods with dispersion agree on the sign, and span 0.32 eV, or 49% of r²SCAN+rVV10's value."}, {"quantity": "desorption energy of the by-product, which includes the surface's relaxation afterwards, with no barrier searched for", "eV": {"r²SCAN+rVV10": 0.1, "HSE06-D3(BJ)": 0.13, "optB88-vdW": 0.16, "rev-vdW-DF2": 0.11, "ωB97M-V": 0.11}, "agreement": "The slab's 5 methods with dispersion agree on the sign, and span 0.06 eV, about a value near zero."}], "notes": ["HSE06-D3(BJ)'s values are less sure, since the program warned of the path's end and the surface after the step (dispersion reference change)."], "states": [{"state": "the path's start", "is": "a minimum", "energy_eV": -0.3, "lengths_Å": {"Mo85–C92": 2.06, "Mo85–H78": 4.41, "Mo85–Si54": 5.76, "Si54–H78": 1.5}, "bonded_neighbours_Å": {"Si54": "H78 1.50, Si59 2.34, Si55 2.35, Si43 2.35", "H78": "Si54 1.50", "Mo85": "C90 2.05, C94 2.05, C96 2.05, C86 2.05, C88 2.06, C92 2.06", "C92": "O93 1.14, Mo85 2.06"}, "loewdin_charges_e": {"Si54": 0.14, "H78": -0.06, "Mo85": 0.33, "C92": 0.23, "mean of all atoms": 0.04}, "gap_eV": {"r²SCAN+rVV10": 2.07, "HSE06-D3(BJ)": 2.5}, "dipole_e_Å": 0.02}, {"state": "the saddle", "is": "a saddle", "energy_eV": 1.18, "lengths_Å": {"Mo85–C92": 3.15, "Mo85–H78": 2.63, "Mo85–Si54": 4.02, "Si54–H78": 1.52}, "imaginary_wavenumber_per_cm": 71, "bonded_neighbours_Å": {"Si54": "H78 1.52, Si55 2.35, Si59 2.35, Si43 2.37", "H78": "Si54 1.52", "Mo85": "C90 1.93, C86 2.04, C88 2.04, C96 2.05, C94 2.06", "C92": "O93 1.13"}, "loewdin_charges_e": {"Si54": 0.16, "H78": -0.11, "Mo85": 0.37, "C92": 0.21, "mean of all atoms": 0.04}, "gap_eV": {"r²SCAN+rVV10": 1.93, "HSE06-D3(BJ)": 2.45}, "dipole_e_Å": -0.47}, {"state": "the path's end", "is": "a minimum", "energy_eV": 0.55, "lengths_Å": {"Mo85–C92": 5.22, "Mo85–H78": 1.96, "Mo85–Si54": 3.05, "Si54–H78": 1.57}, "bonded_neighbours_Å": {"Si54": "H78 1.57, Si59 2.35, Si55 2.35, Si43 2.39, Mo85 3.05", "H78": "Si54 1.57, Mo85 1.96", "Mo85": "H78 1.96, C90 1.97, C96 2.04, C94 2.05, C88 2.05, C86 2.06, Si54 3.05", "C92": "O93 1.13"}, "loewdin_charges_e": {"Si54": 0.14, "H78": -0.1, "Mo85": 0.33, "C92": 0.26, "mean of all atoms": 0.04}, "gap_eV": {"r²SCAN+rVV10": 2.05, "HSE06-D3(BJ)": 2.49}, "dipole_e_Å": -0.4}, {"state": "the surface after the step", "is": "a minimum", "lengths_Å": {"Mo85–H78": 1.96, "Mo85–Si54": 3.04, "Si54–H78": 1.57}, "bonded_neighbours_Å": {"Si54": "H78 1.57, Si55 2.35, Si59 2.35, Si43 2.39, Mo85 3.04", "H78": "Si54 1.57, Mo85 1.96", "Mo85": "H78 1.96, C90 1.97, C94 2.05, C96 2.05, C88 2.05, C86 2.05, Si54 3.04"}, "loewdin_charges_e": {"Si54": 0.14, "H78": -0.1, "Mo85": 0.32, "mean of all atoms": 0.04}, "gap_eV": {"r²SCAN+rVV10": 2.05, "HSE06-D3(BJ)": 2.49}, "band_edges_from_the_vacuum_eV": {"r²SCAN+rVV10": {"highest_filled": -5.9, "lowest_empty": -3.85}, "HSE06-D3(BJ)": {"highest_filled": -6.14, "lowest_empty": -3.65}}, "dipole_e_Å": -0.42}, {"state": "the leaving gas", "is": "a molecule of CO", "bonded_neighbours_Å": {"C92": "O93 1.13"}, "loewdin_charges_e": {"C92": 0.27, "mean of all atoms": 0.09}, "homo_lumo_gap_eV": {"r²SCAN+rVV10": 7.82, "HSE06-D3(BJ)": 9.19}}], "vibrations_at_its_top": {"method": "r²SCAN+rVV10, harmonic, with imaginary wavenumbers written as negative", "moving_atoms": "C6MoO6", "zero_point_energy_less_the_reactants_eV": -0.03, "wavenumbers_per_cm": [2152, 2123, 2047, 2012, 2006, 2001, 639, 607, 604, 560, 552, 540, 503, 486, 419, 408, 389, 385, 381, 367, 343, 231, 162, 110, 105, 100, 86, 83, 77, 71, 67, 55, 50, 40, 35, 32, 21, 9, -70]}, "positions_Å": {"the saddle": "Si43 1.92 8.16 13.01; Si54 1.94 9.55 14.93; Si55 3.87 10.88 14.88; Si59 -0.01 10.86 14.88; H78 1.98 8.69 16.19; Mo85 2.54 8.43 18.75; C86 1.85 6.61 18.17; O87 1.56 5.50 18.03; C88 4.41 7.72 18.35; O89 5.45 7.24 18.27; C90 2.71 7.59 20.47; O91 2.80 7.08 21.50; C92 1.82 11.35 17.79; O93 1.67 12.30 18.38; C94 0.65 9.02 19.29; O95 -0.40 9.30 19.65; C96 3.46 10.02 19.66; O97 4.02 10.81 20.28", "the surface after the step": "Si43 1.92 8.17 13.02; Si54 1.92 9.57 14.95; Si55 3.88 10.86 14.89; Si59 -0.04 10.86 14.89; H78 1.93 8.43 16.03; Mo85 1.93 8.94 17.92; C86 1.93 6.89 18.05; O87 1.93 5.76 18.19; C88 3.96 8.99 18.14; O89 5.06 9.04 18.44; C90 1.93 8.97 19.90; O91 1.93 8.97 21.04; C94 -0.11 8.96 18.14; O95 -1.21 9.00 18.44; C96 1.91 10.98 17.99; O97 1.91 12.12 18.12"}}], "rates": {"about": "Rates are by transition-state theory, from each named method's energies on r²SCAN+rVV10's structures, with a value for each temperature. The spread is the range of the methods' logarithms. rev-vdW-DF2 and optB88-vdW are close kin, so their agreement shows little. Gases are ideal, with their translation, rigid rotation, symmetry number and spin. Calculated vibrations are r²SCAN+rVV10's harmonic ones, of the whole molecule and of the surface's light atoms that it engages. A small imaginary one counts as real, and any under 50 cm⁻¹ is raised to that. Every site is taken to cover 0.2 nm², to match the calculated one, to ignore its neighbours and to trap each molecule that strikes it while it's empty. Desorption follows from that by detailed balance. “At once” marks a constant over kT/h, about 10¹³ s⁻¹, where this theory fails and no spread is given. A reaction's rate is how fast an unreacted site is converted for good, if that were its only reaction. A product can fall back until its by-product leaves, or until a further step uses it up, which is assumed to take a second. Only the time that a site spends unreacted is counted, so a rate can exceed that step's. The rate includes the wait for a molecule, so it can't exceed the collisions, and methods that all reach that limit may still differ on the barrier. Tunnelling, other conformers and a weakly bound molecule's free gliding are left out, so the spread isn't the whole error. These are single steps on an ideal face, and not rates of growth.", "celsius": [150, 250, 350, 450], "gas_pressure_Pa": 10, "log10_collisions_with_a_site_per_second": [4.2, 4.2, 4.1, 4.1], "the_whole_molecule": {"vibrations": "calculated", "entropy_of_adsorption_J_per_mol_K_at_250_C_and_1_bar": -162, "desorption": {"log10_rate_constant_per_second": {"r²SCAN+rVV10": ["at once", "at once", "at once", "at once"], "rev-vdW-DF2": ["at once", "at once", "at once", "at once"], "optB88-vdW": [12.4, "at once", "at once", "at once"], "HSE06-D3(BJ)": [12.7, "at once", "at once", "at once"], "ωB97M-V": ["at once", "at once", "at once", "at once"]}}, "log10_share_of_sites_taken_if_it_did_not_react": {"r²SCAN+rVV10": [-9.6, -10.1, -10.5, -10.7], "rev-vdW-DF2": [-9.9, -10.4, -10.7, -10.9], "optB88-vdW": [-8.2, -9.0, -9.6, -9.9], "HSE06-D3(BJ)": [-8.5, -9.3, -9.8, -10.1], "ωB97M-V": [-8.9, -9.6, -10.0, -10.3], "spread": [1.7, 1.4, 1.1, 1.0]}}, "reactions": [{"equation": "Mo(CO)₆ → Mo(CO)₅* + CO", "vibrations": "calculated", "over_its_transition_state_from_the_bound_molecule": {"log10_prefactor_per_second_at_250_C": 13.2, "arrhenius_activation_energy_eV_at_250_C": {"r²SCAN+rVV10": 1.5, "rev-vdW-DF2": 1.49, "optB88-vdW": 1.43, "HSE06-D3(BJ)": 1.41, "ωB97M-V": 1.38}, "log10_rate_constant_per_second": {"r²SCAN+rVV10": [-4.7, -1.3, 1.0, 2.7], "rev-vdW-DF2": [-4.6, -1.2, 1.1, 2.8], "optB88-vdW": [-3.8, -0.6, 1.6, 3.2], "HSE06-D3(BJ)": [-3.7, -0.4, 1.7, 3.3], "ωB97M-V": [-3.3, -0.2, 2.0, 3.5], "spread": [1.4, 1.1, 1.0, 0.8]}}, "log10_reverse_rate_constant_per_second": {"r²SCAN+rVV10": [3.8, 5.2, 6.2, 6.9], "rev-vdW-DF2": [3.8, 5.2, 6.2, 6.9], "optB88-vdW": [3.9, 5.3, 6.3, 7.0], "HSE06-D3(BJ)": [2.3, 4.1, 5.2, 6.1], "ωB97M-V": [2.2, 4.0, 5.2, 6.0], "spread": [1.7, 1.3, 1.1, 1.0]}, "desorption_of_its_by_product": {"log10_rate_constant_per_second": {"r²SCAN+rVV10": ["at once", "at once", "at once", "at once"], "rev-vdW-DF2": ["at once", "at once", "at once", "at once"], "optB88-vdW": [12.6, 12.7, 12.8, 12.9], "HSE06-D3(BJ)": [12.9, 13.0, 13.0, 13.0], "ωB97M-V": ["at once", "at once", "at once", 13.2]}}, "log10_chance_that_a_colliding_molecule_reacts_before_it_leaves": {"r²SCAN+rVV10": [-18.5, -15.6, -13.6, -12.1], "rev-vdW-DF2": [-18.7, -15.8, -13.7, -12.2], "optB88-vdW": [-16.2, -13.8, -12.0, -10.8], "HSE06-D3(BJ)": [-16.3, -13.9, -12.1, -10.9], "ωB97M-V": [-16.4, -13.9, -12.2, -10.9], "spread": [2.5, 2.0, 1.7, 1.4]}, "log10_rate_per_site_per_second": {"r²SCAN+rVV10": [-14.3, -11.4, -9.5, -8.0], "rev-vdW-DF2": [-14.5, -11.6, -9.6, -8.2], "optB88-vdW": [-12.0, -9.6, -7.9, -6.7], "HSE06-D3(BJ)": [-12.1, -9.7, -8.0, -6.8], "ωB97M-V": [-12.2, -9.8, -8.1, -6.8], "spread": [2.5, 2.0, 1.7, 1.5]}}]}, "notes_on_the_results": {"doubts": ["D3's coefficients for Mo switch near these structures, by a step of about 0.09 eV for each such atom, so HSE06-D3(BJ)'s values are less sure."]}, "run_times": ["placing of the adsorbate's starts, by geometry alone: 4 s on 4 vCPUs (Intel Xeon).", "relaxations with a learned potential, and not DFT, 2 runs (97 atoms): 2 to 42 s each on one shared H100.", "anneals by molecular dynamics, and relaxations with a learned potential, and not DFT, 2 runs (95 to 97 atoms): 26 to 98 s each on one shared H100.", "search for poses with the learned potential PET-MAD-S 1.6.0 and D3 (97 atoms): 966 s on 16 vCPUs (Intel Xeon).", "r²SCAN+rVV10 relaxation, with the learned potential PET-MAD choosing the steps, 10 runs (84 to 97 atoms): 44 to 408 s each on 16 vCPUs (AMD EPYC, Intel Xeon).", "r²SCAN+rVV10 single point, with a search for lower electronic states, 8 runs (84 to 97 atoms): 113 to 468 s each on 16 vCPUs (AMD EPYC, Intel Xeon).", "r²SCAN+rVV10 relaxation of a molecule in the DFT code, with the learned potential PET-MAD choosing the steps, 2 runs (2 to 13 atoms): 49 to 85 s each on 8 vCPUs (AMD EPYC, Intel Xeon).", "r²SCAN+rVV10 single point of a molecule in the DFT code, with a search for lower electronic states, 2 runs (2 to 13 atoms): 46 to 58 s each on 8 vCPUs (AMD EPYC, Intel Xeon).", "search for the step's paths with the learned potential PET-MAD and D3(BJ) (97 atoms): 2,065 s on 16 vCPUs (Intel Xeon).", "first guesses at the step's saddles with the learned potential PET-MAD and D3(BJ) (97 atoms): 425 s on 16 vCPUs (AMD EPYC).", "searches for saddles and their ends with a learned potential, and not DFT, 3 runs (97 atoms): 16 to 68 s each on one shared H100.", "turning groups about their bonds, with no energies: 2 s on 4 vCPUs (Intel Xeon).", "checks of the proposed structures with the learned potential PET-MAD and D3(BJ) (97 atoms): 119 s on 8 vCPUs (AMD EPYC).", "r²SCAN+rVV10 search for saddles and their ends in the DFT code, with the learned potential PET-MAD choosing the steps (97 atoms): 2,425 s on 32 vCPUs (Intel Xeon).", "rev-vdW-DF2 single point of a molecule in the DFT code, with a search for lower electronic states, 2 runs (2 to 13 atoms): 25 to 41 s each on 8 vCPUs (AMD EPYC, Intel Xeon).", "optB88-vdW single point of a molecule in the DFT code, with a search for lower electronic states, 2 runs (2 to 13 atoms): 25 to 41 s each on 8 vCPUs (AMD EPYC, Intel Xeon).", "HSE06-D3(BJ) single point of a molecule in the DFT code, with a search for lower electronic states (13 atoms): 9 s on one H200.", "ωB97M-V single point of a molecule in the DFT code, with a search for lower electronic states (13 atoms): 17 s on one H200.", "HSE06-D3(BJ) single point of a molecule in the DFT code, with a search for lower electronic states (2 atoms): 43 s on 8 vCPUs (Intel Xeon).", "ωB97M-V single point of a molecule in the DFT code, with a search for lower electronic states (2 atoms): 99 s on 8 vCPUs (Intel Xeon).", "rev-vdW-DF2 single point, with a search for lower electronic states, 2 runs (84 to 97 atoms): 43 to 48 s each on 16 vCPUs (AMD EPYC).", "optB88-vdW single point, with a search for lower electronic states, 2 runs (84 to 97 atoms): 93 to 141 s each on 16 vCPUs (Intel Xeon).", "HSE06-D3(BJ) single point, with a search for lower electronic states, 2 runs (84 to 97 atoms): 309 to 420 s each on 16 vCPUs (AMD EPYC).", "ωB97M-V single point, with a search for lower electronic states, 2 runs (84 to 97 atoms): 1,437 to 6,106 s each on 16 vCPUs (AMD EPYC, Intel Xeon).", "rev-vdW-DF2 single points on 4 structures in the DFT code, with a search for lower electronic states (97 atoms): 749 s on 16 vCPUs (Intel Xeon).", "optB88-vdW single points on 4 structures in the DFT code, with a search for lower electronic states (97 atoms): 173 s on 16 vCPUs (AMD EPYC).", "HSE06-D3(BJ) single points on 4 structures in the DFT code, with a search for lower electronic states (97 atoms): 4,487 s on 16 vCPUs (Intel Xeon).", "a run of the DFT code that needed more memory (97 atoms): 8,121 s on 16 vCPUs (Intel Xeon).", "ωB97M-V single points on 4 structures in the DFT code, with a search for lower electronic states (97 atoms): 12,316 s on 32 vCPUs (Intel Xeon).", "r²SCAN+rVV10 force constants by finite differences in the DFT code, 6 runs (84 to 97 atoms): 212 to 3,826 s each on 16 vCPUs (AMD EPYC, Intel Xeon).", "r²SCAN+rVV10 force constants by finite differences in the DFT code, 2 runs (2 to 13 atoms): 32 to 432 s each on 8 vCPUs (AMD EPYC)."]}